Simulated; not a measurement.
{"formula": "La2MgSnO6", "space_group": "R-3", "property": "Seebeck coefficient against doping and temperature", "of": {"carriers": "electrons"}, "method": {"name": "Boltzmann equation at a constant relaxation time, on HSE06's bands with spin–orbit coupling", "program": "The DFT code and BoltzTraP2 26.3.1", "known_error": "In our only tests with gaps over 1 eV in r²SCAN, on three oxides and TiCoSb, whose gaps reach 2.2 eV, it fell short of all 14 measured coefficients, typically by a third. Our tests had bands that were fitted to HSE06's levels at fewer k-points."}, "notes": ["Each mass is that of one parabolic band with as many electrons and the same conductivity or Seebeck coefficient.", "The values without an axis are for grains of all orientations side by side.", "While one sign of carrier conducts, the coefficient depends on how the relaxation time changes with energy, and not on its length. The second set of values has scattering in proportion to the density of states, which in doped crystals missed measurements by more, nearly always falling short, and sometimes had the wrong sign.", "Doping only moves the Fermi level in the static crystal's bands, which is crude at 10²¹ per cm³. Phonon drag and polarons are left out, and whether the crystal can be so doped or so heated isn't calculated.", "The remaining notes are on the crystal's structure and ground state.", "The gap in r²SCAN is typically 20 to 30% too narrow, by our tests."], "caution": "Some of these results are doubtful; see the notes after them.", "structure": {"cell": {"a": 5.707, "c": 13.712}, "sites": [["La", "6c", 0, 0, 0.2501], ["Mg", "3a", 0, 0, 0], ["Sn", "3b", 0, 0, 0.5], ["O", "18f", 0.0026, 0.419, 0.2504]], "relaxed_in": "r²SCAN", "starting_structure": "a calculated one from the Alexandria database"}, "values": {"net_doping_per_cm3": [1e+18, 1e+19, 1e+20, 1e+21], "seebeck_coefficient_microvolt_per_K": {"300 K": [-438, -245, -95, -42], "600 K": [-553, -357, -186, -82], "900 K": [-635, -439, -255, -120]}, "seebeck_coefficient_with_scattering_by_density_of_states_microvolt_per_K": {"300 K": [-388, -197, -41, -24], "600 K": [-473, -277, -98, -38], "900 K": [-534, -337, -153, -50]}, "seebeck_coefficient_by_axis_microvolt_per_K": {"a": {"300 K": [-440, -248, -96, -43], "600 K": [-554, -358, -186, -86], "900 K": [-637, -441, -257, -126]}, "c": {"300 K": [-435, -242, -93, -40], "600 K": [-551, -356, -186, -78], "900 K": [-633, -436, -253, -112]}}, "conductivity_over_relaxation_time_1e18_per_ohm_m_s": {"300 K": [0.043, 0.43, 4.0, 30], "600 K": [0.039, 0.39, 3.7, 30], "900 K": [0.035, 0.35, 3.4, 29]}, "conductivity_over_relaxation_time_by_axis_1e18_per_ohm_m_s": {"a": {"300 K": [0.037, 0.36, 3.5, 26], "600 K": [0.034, 0.33, 3.2, 26], "900 K": [0.031, 0.3, 2.9, 26]}, "c": {"300 K": [0.056, 0.56, 5.0, 39], "600 K": [0.05, 0.5, 4.6, 38], "900 K": [0.045, 0.45, 4.3, 36]}}, "fermi_level_above_the_conduction_band_bottom_eV": {"300 K": [-0.07, 0.0, 0.11, 0.34], "600 K": [-0.19, -0.07, 0.07, 0.33], "900 K": [-0.35, -0.17, 0.02, 0.3]}, "conductivity_mass_in_electron_masses": {"300 K": [0.65, 0.66, 0.71, 0.93], "600 K": [0.72, 0.73, 0.77, 0.94], "900 K": [0.8, 0.8, 0.83, 0.96]}, "seebeck_mass_in_electron_masses": {"300 K": [0.65, 0.65, 0.73, 1.4], "600 K": [0.79, 0.8, 0.92, 1.4], "900 K": [1.0, 1.0, 1.1, 1.5]}, "highest_power_factor_over_relaxation_time_1e10_W_per_m_K2_s": {"300 K": 6.0, "600 K": 20, "900 K": 42}, "doping_at_that_power_factor_per_cm3": {"300 K": 6e+20, "600 K": 9e+20, "900 K": 1e+21}, "seebeck_coefficient_at_that_power_factor_microvolt_per_K": {"300 K": -58, "600 K": -87, "900 K": -120}, "with_a_coefficient_of_at_least_100_microvolt_per_K": {"highest_power_factor_over_relaxation_time_1e10_W_per_m_K2_s": {"300 K": 3.5, "600 K": 20}, "doping_at_that_power_factor_per_cm3": {"300 K": 9e+19, "600 K": 6e+20}, "seebeck_coefficient_at_that_power_factor_microvolt_per_K": {"300 K": -101, "600 K": -101}}, "gap_of_these_bands_eV": 5.98}, "ground_state": {"method": "r²SCAN", "program": "dft", "energy_above_hull_meV_per_atom": 15, "magnetic_order": "none"}, "notes_on_the_results": {"notes": ["HSE06's levels were calculated at every k-point. A rough fit to them, from r²SCAN's bands, served only to choose the first of those k-points.", "The bands have a gap of 5.98 eV, against a gap of 4.99 eV in r²SCAN with spin–orbit coupling. HSE06 places f bands only roughly, so these results would be unreliable if the narrow f bands of La lay near a band edge, which this calculation doesn't tell.", "Within 0.3 eV of their bottom, the conduction bands have minima at Γ (one valley) and at Γ (one valley, 0.17 eV higher).", "The sums count the calculated bands' states within 1.2 eV of the band edges, with BoltzTraP2's limit on the Fermi function's argument (fd._FD_XMAX) set to 60. For the second set, our script finds the mean squared velocity at each energy in bins of 0.005 meV, on up to eight randomly shifted k-meshes.", "BoltzTraP2 interpolated the bands from 354 k-points that symmetry leaves distinct, and misses further points near the edges by about 2 meV. As a check, the sums were repeated with those further points in the interpolation, with other random shifts. That changes the given tables of Seebeck coefficients and conductivities by 1% or less, with a coefficient's size taken as at least 86 μV/K and at most 500.", "The highest power factor is sought among the dopings of 10¹⁷ to 10²¹ per cm³ that give the coefficient the carriers' own sign, and leave the Fermi level within 0.5 eV of the gap. At 900 K it is still rising at one of those limits. At 300 and 600 K its coefficient is under 100 μV/K in size, so the carriers' own conduction of heat would leave a poor thermoelectric.", "The remaining notes are on the crystal's structure and ground state.", "The crystal lies 15 meV per atom above another structure of this formula, one from the Materials Project in space group P2_1/c."]}, "run_times": {"this_property": ["r²SCAN+SOC single point with band energies, 6 runs (10 atoms, 4×4×4 k-mesh): from 7 s (bands at 14 k-points) to 25 s (bands at 146 k-points) on 16 vCPUs (Intel Xeon), summing to 96 s.", "r²SCAN+SOC single point with band energies (10 atoms, 4×4×4 k-mesh, bands at 10 k-points): 18 s on 4 vCPUs (Intel Xeon).", "Gaussian-process model of a hybrid's correction to the bands, 5 runs: 2 to 5 s each on 4 vCPUs (AMD EPYC), summing to 16 s.", "HSE06+SOC single point with band energies, 4 runs (10 atoms, 50 k-points, light settings): from 56 s (bands at 18 k-points) to 99 s (bands at 13 k-points) on 16 vCPUs (Intel Xeon), summing to 5.6 min.", "HSE06+SOC single point with band energies, 4 runs (10 atoms, 50 k-points, light settings): from 65 s (bands at 15 k-points) to 12 min (bands at 136 k-points) on 16 vCPUs (Intel Xeon), summing to 24 min.", "BoltzTraP2, band interpolation and Boltzmann transport, 2 runs (10 atoms, 14 bands): 34 s (394 irreducible k-points) and 52 s (354 irreducible k-points) on 4 vCPUs (AMD EPYC).", "BoltzTraP2, band interpolation and search for valleys (10 atoms, 14 bands, 354 irreducible k-points): 6 s on 4 vCPUs (AMD EPYC).", "Together these used 8.3 vCPU-hours."]}}